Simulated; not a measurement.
{"formula": "GdOsB4", "space_group": "Pbam", "property": "electric field gradients and quadrupole couplings", "method": {"name": "r²SCAN", "program": "dft", "known_error": "These runs use the DFT code's usual PAW data, as the ground state did."}, "notes": ["The gradients are for atoms at rest. Vzz is the tensor's principal value of largest size. A coupling is the size of eQVzz/h, for the isotope's tabulated quadrupole moment Q (Stone, IAEA, INDC(NDS)-0833, 2021). A site's number counts its element's sites in the structure's order.", "Spin–orbit coupling is left out, which can move the gradients at and beside Gd and Os. In our tests it moved some heavy elements' by next to nothing, and Bi's in Bi₂Se₃ by over half.", "The gradient at Gd is less sure than the known error says: in our tests on three metals, Gd's was 0.4 to 1.6 times the measured one.", "We haven't compared a gradient at Os with measurement, so the known error doesn't cover it.", "The gradients are those of the magnetic state, whose order, uneven filling of the orbitals or slight distortion can give a site a gradient or an asymmetry that the structure's symmetry forbids. Where it makes a site's atoms differ, the largest is given. An NQR line leaves out the hyperfine field of that order, which would split it.", "The remaining notes are on the crystal's structure and ground state.", "r²SCAN can choose the wrong magnetic order in a metal."], "caution": "Some of these results are doubtful; see the notes after them.", "values": {"sites": {"Gd": {"Vzz_1e21_V_per_m2": 7.27, "asymmetry": 0.29, "isotope": "155Gd", "quadrupole_coupling_size_MHz": 223, "highest_NQR_line_MHz": 113}, "Os": {"Vzz_1e21_V_per_m2": 7.46, "asymmetry": 0.41, "Vzz_axis": "along c", "isotope": "189Os", "quadrupole_coupling_size_MHz": 155, "highest_NQR_line_MHz": 79.7}, "B1": {"Vzz_1e21_V_per_m2": -0.68, "asymmetry": 0.27, "isotope": "11B", "quadrupole_coupling_size_MHz": 0.671, "highest_NQR_line_MHz": 0.34}, "B2": {"Vzz_1e21_V_per_m2": 1.03, "asymmetry": 0.4, "isotope": "11B", "quadrupole_coupling_size_MHz": 1.01, "highest_NQR_line_MHz": 0.519}, "B3": {"Vzz_1e21_V_per_m2": -0.72, "asymmetry": 0.49, "isotope": "11B", "quadrupole_coupling_size_MHz": 0.709, "highest_NQR_line_MHz": 0.368}, "B4": {"Vzz_1e21_V_per_m2": -0.52, "asymmetry": 0.99, "isotope": "11B", "quadrupole_coupling_size_MHz": 0.514, "highest_NQR_line_MHz": 0.296}}}, "structure": {"cell": {"a": 5.985, "b": 11.583, "c": 3.581}, "sites": [["Gd", "4g", 0.1276, 0.1501, 0], ["Os", "4g", 0.1398, 0.407, 0], ["B", "4h", 0.0254, 0.6904, 0.5], ["B", "4h", 0.1118, 0.5462, 0.5], ["B", "4h", 0.1378, 0.9697, 0.5], ["B", "4h", 0.2131, 0.8149, 0.5]], "relaxed_in": "r²SCAN", "starting_structure": "a calculated one from the Materials Project"}, "ground_state": {"method": "r²SCAN", "program": "dft", "energy_above_hull_meV_per_atom": 0, "magnetic_order": "antiferromagnetic", "kind_of_order_is_decided_in_this_method": false}, "notes_on_the_results": {"notes": ["By Löwdin's projections in the DFT code, Os's d orbitals hold 6.76 electrons, and dxy + dx²−y² − (dxz + dyz)/2 − dz² is +0.26, with z along the axis of Vzz. These counts move charge from anions to cations, so they compare only between sites with like neighbours, and to about 0.03 electron. A positive imbalance makes Vzz more positive, but uneven p orbitals, which aren't counted, often outweigh it.", "At Gd, B1, B2, B3 and B4, a coarser mesh of k-points may change the gradient by up to a quarter, or by 0.04 × 10²¹ V/m² where it is small.", "Where the asymmetry is near 1, Vzz's sign and axis say little.", "The remaining notes are on the crystal's structure and ground state.", "The magnetic order is undecided, since the lowest states are too close to rank with confidence."]}, "run_times": {"this_property": ["r²SCAN single point with electric field gradients (24 atoms, 728 k-points, spin-polarised): 2.0 min on 16 vCPUs (Intel Xeon).", "r²SCAN single point with electric field gradients on a coarser k-mesh as a check (24 atoms, 360 k-points, spin-polarised): 7.0 min on 4 vCPUs (Intel Xeon).", "r²SCAN single point (24 atoms, 360 k-points, spin-polarised): 1.7 min on 16 vCPUs (AMD EPYC).", "Together these used 86 vCPU-minutes."]}}